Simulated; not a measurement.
{"formula": "Sc3Se2S", "space_group": "Immm", "property": "surface energy and work function", "of": {"face": "(0 1 1)", "termination": "half a plane of Sc, with Se at 0.83 Å beneath it as cut"}, "method": {"name": "r²SCAN on a slab", "program": "dft", "known_error": "In our r²SCAN tests, work functions were 0.2 eV too low on average and up to 0.7 (37 faces of 16 crystals), and five elements' mean surface energies within 21% of measurement; compounds' are untested."}, "notes": ["The surface stress is rough: in our test on one face of a metal, it went from 0.8 to 1.9 N/m with the mesh and the thickness.", "The cut leaves half of one plane on each side, and a face that ends in a whole plane can have very different values.", "The slab is bare and stoichiometric. A learned potential (PET-OMat) chose its cut and starting positions, from which r²SCAN relaxed it. A reconstruction may have been missed, and no other thickness was tried."], "values": {"surface_energy_J_per_m2": 0.99, "work_function_eV": 2.84, "tensile_surface_stress_averaged_over_directions_N_per_m": 1.4, "outer_atoms_move_out_from_slab_middle_A": {"Sc": -0.42}}, "structure": {"cell": {"a": 3.806, "b": 5.341, "c": 11.526}, "sites": [["Sc", "2a", 0, 0, 0], ["Sc", "4i", 0, 0, 0.3548], ["Se", "4j", 0.5, 0, 0.1719], ["S", "2d", 0.5, 0, 0.5]], "relaxed_in": "r²SCAN", "starting_structure": "a calculated one from the Alexandria database", "slab": {"atoms": 36, "thickness_A": 14.5, "surface_cell": {"a": 6.63, "b": 7.61, "gamma": 106.7}}}, "ground_state": {"method": "r²SCAN", "program": "dft", "energy_above_hull_meV_per_atom": 47, "magnetic_order": "none"}, "notes_on_the_results": {"notes": ["The cut breaks 16.5 Sc–Sc (3.68 Å), 16.5 Sc–Se (2.69 to 2.75 Å) and 4.1 Sc–S (2.67 Å) bonds per nm², for the two new faces together.", "Another cut of this face gives 0.98 J/m², as the mean of its two sides."]}, "run_times": {"this_property": ["The learned potential PET-OMat, first guess at the structure, which DFT may not use (6 atoms): 9 s on 4 vCPUs (AMD EPYC).", "The learned potential PET-OMat, screening and relaxations of candidate slabs, 3 runs (at most 112 atoms): from 22 s (1 face) to 3.0 min (14 faces) on 16 vCPUs (AMD EPYC), summing to 4.1 min.", "r²SCAN relaxation in a fixed cell, 4 runs (cell with vacuum): from 16 s (18 atoms, 70 k-points, 5 steps) to 74 s (36 atoms, 30 k-points, 6 steps) on 16 vCPUs (AMD EPYC), summing to 2.9 min.", "r²SCAN single point, 8 runs: from 16 s (6 atoms, 1,875 k-points) to 69 s (36 atoms, 72 k-points, cell with vacuum) on 16 vCPUs (AMD EPYC), summing to 4.5 min.", "Together these used 3.1 vCPU-hours.", "These runs were for 4 cuts of its faces together."]}}